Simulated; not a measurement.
{"formula": "Na2SrF4", "space_group": "I4_1/amd", "property": "effective masses", "method": {"name": "r²SCAN without spin–orbit coupling or phonons, as the bare bands' conductivity masses, averaged over each edge's carriers at 300 K", "program": "The DFT code and BoltzTraP2 26.3.1", "known_error": "We have no test on bands as narrow as its holes', whose masses depend strongly on the functional, and whose real carriers often hop as small polarons, while in our tests the electrons' masses of 12 semiconductors were 8% off HSE06's."}, "notes": ["A carrier's mass is the harmonic mean over directions.", "The distance to the next band is the least at one k-point, among the states within 0.1 eV of the edge.", "The remaining notes are on the crystal's structure and ground state.", "The gap of a halide in r²SCAN is typically 25 to 35% too narrow, by our tests."], "structure": {"origin_choice": 2, "cell": {"a": 7.427, "c": 7.177}, "sites": [["Na", "8c", 0, 0, 0], ["Sr", "4b", 0, 0.25, 0.375], ["F", "16h", 0, 0.0687, 0.6914]], "relaxed_in": "r²SCAN", "starting_structure": "a calculated one from the Alexandria database"}, "values": {"electron_mass_mₑ": 0.57, "electron_density_of_states_mass_mₑ": 0.57, "effective_density_of_conduction_states_at_300_K_per_cm3": 1.1e+19, "conduction_bottom_at": "Γ", "distance_to_the_next_conduction_band_eV": 2.51, "hole_mass_mₑ": 3.0, "hole_masses_by_direction_mₑ": {"in the ab plane": 2.1, "along c": 29}, "hole_density_of_states_mass_mₑ": 15, "effective_density_of_valence_states_at_300_K_per_cm3": 1.5e+21, "valence_top_at": "Γ", "distance_to_the_next_valence_band_eV": 0.0}, "ground_state": {"method": "r²SCAN", "program": "dft", "energy_above_hull_meV_per_atom": 53, "magnetic_order": "none"}, "notes_on_the_results": {"notes": ["Two bands meet at the valence top, to within 5 meV."]}, "run_times": {"this_property": ["r²SCAN single point with band energies, 3 runs (14 atoms, 45 k-points): from 5 s (bands at 1 k-point) to 12 s (bands at 38 k-points) on 4 vCPUs (Intel Xeon), summing to 29 s.", "r²SCAN single point with band energies, 4 runs (14 atoms, 45 k-points): from 7 s to 14 s (both of those: bands at 320 k-points) on 16 vCPUs, summing to 43 s.", "BoltzTraP2, band interpolation and Boltzmann transport (14 atoms, 9 bands, 480 irreducible k-points): 24 s on 4 vCPUs (Intel Xeon).", "Together these used 15 vCPU-minutes."]}}